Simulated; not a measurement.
{"material": "CaHfO₃/KTa₀.₇₅Nb₀.₂₅O₃ on SrTiO₃(001)", "family": "junctions of perovskite oxides", "design": {"substrate": "SrTiO3", "face": "001", "first": "CaHfO3", "second": "KTa0.75Nb0.25O3"}, "junction": "CaHfO₃/KTa₀.₇₅Nb₀.₂₅O₃ on SrTiO₃(001)", "structure": "perovskite", "substrate": "SrTiO₃", "face": "(001)", "method": {"program": "dft", "version": "0.2.0 for most permittivities and relaxations of superlattices", "settings": "PAW at 520 eV. Each layer is relaxed in r²SCAN as a strained bulk crystal. Its band edges are those of a dielectric-dependent hybrid, which is PBE0 with its share of exact exchange set once to the inverse of the layer's electronic permittivity in r²SCAN. r²SCAN adds the shifts from a finer k-mesh and from spin–orbit coupling. The potentials at the atoms of an r²SCAN superlattice line up the two layers, whose middles are held while the interfaces relax, and the barriers are the mean of its two interfaces'."}, "check_against_measurements": {"summary": "The barrier for holes was compared with five measured junctions (Schafranek et al., 2011; Treske et al., 2015; Baniecki et al., 2017; Kim et al., 2019; Hoffmann et al., 2026), which are too few for a verdict. Two of the five are photoemission values that their authors think 0.3 and 0.4 eV too small, and two more junctions were left out since laboratories disagree. Its mean error was 0.58 eV in a value, more than the measured values' mean size of 0.34 eV, and 0.43 eV in a change between two junctions, which beats predicting no change (0.73 eV) only through one of the five. Two barriers calculated as 1.1 eV were measured as 0.16 and 0.30 eV, and one calculated as −0.54 eV as 0.15 eV. HSE06, which hadn't been chosen beforehand, did better on the same five, with 0.37 eV in a value and 0.16 eV in a change. The barrier for electrons did worse than predicting no change, with a mean error of 1.2 eV on six junctions, whose values were derived from valence offsets and gaps, or from tunnelling fits that their authors call underestimates (Kim et al., 2017 and 2019; Cho et al., 2021). Alloys and the gaps are unchecked.", "properties": {"barrier for holes": {"bar": "missed, with too few cases, an error in a change of 0.43 eV, against a bar of 0.35 and 0.73 for predicting no change, and an error in a value of 0.58 eV, against a bar of 0.17", "least_change_taken_as_resolved": "0.75 eV"}}, "failed": {"barrier for electrons": "an error in a change of 0.83 eV, against a bar of 0.13 and 0.27 for predicting no change"}}, "warnings": "An alloy is one small ordered cell, the interfaces are undoped, and the atoms don't vibrate. Whether a layer could be grown, or would relax its strain, separate or take another structure, is untested. Each bulk layer keeps a centre of inversion, so a ferroelectric is calculated unpolarised. The superlattice's free planes can polarise. In five junctions with a titanate, barring their moves in the plane changed the r²SCAN line-up by up to 0.05 eV. Relaxed in the DFT code's r²SCAN, eleven alloys' lattice constants lay from 0.1% below to 0.8% above the interpolated ones, so an alloy's strains can be out by that much. Two B cations in equal amounts are in rock-salt order, whose gap may be far from a random alloy's. The layers share an AO plane at one interface and a BO₂ plane at the other, and the barriers are the mean of the two. Those planes leave no charge even where the cations' valences differ, so any electron gas is left out.", "definitions": "The barrier for electrons is the second layer's conduction edge less the first's, and that for holes is the first's valence edge less the second's. Of the four methods, the last is the result, and the only one that the check against measurements speaks of. The substrate only sets the lattice in the plane. Strain is positive under tension, against a lattice that in an alloy is interpolated linearly between calculated ones.", "barriers_from_the_first_layer_into_the_second_eV": {"r²SCAN": {"electrons": -2.791, "holes": 0.246}, "HSE06": {"electrons": -2.956, "holes": 0.198}, "dielectric-dependent hybrid": {"electrons": -3.087, "holes": -0.069}, "that hybrid with spin–orbit coupling": {"electrons": -3.114, "holes": -0.047}}, "calculated_alignment": "between straddling and staggered, as one barrier is under 0.1 eV", "layers": [{"material": "CaHfO₃", "is_an_ordered_model_of_an_alloy": false, "strains_along_the_cell_vectors_in_the_plane_percent": [-2.07, -2.07], "principal_strains_in_the_plane_percent": [-2.07, -2.07], "strain_along_the_growth_percent": 1.29, "mean_bonds_A": {"Hf–O": 2.067}, "mean_B_O_B_angles_degrees": {"in the plane": 144.8, "across the plane": 147.7}, "electronic_permittivity_r2scan": 4.1, "share_of_exact_exchange": 0.244, "orbitals_of_the_edges_r2scan": {"valence": {"O 2p": 0.979, "Hf 5p": 0.008, "Hf 4f": 0.01}, "conduction": {"O 2p": 0.039, "Hf 5d": 0.961}}, "gap_eV": {"r²SCAN": 4.928, "HSE06": 6.066, "dielectric-dependent hybrid": 6.76, "that hybrid with spin–orbit coupling": 6.712}, "structure_before_relaxing_A": {"symbols": ["O", "O", "O", "O", "O", "O", "O", "O", "O", "O", "O", "O", "Hf", "Hf", "Hf", "Hf", "Ca", "Ca", "Ca", "Ca"], "cell": [[5.524, 0.0, 0.0], [0.0, 5.524, 0.0], [0.0, 0.0, 8.077948]], "positions": [[1.2429, 1.5191, -0.201963], [4.0049, 1.2429, 0.201963], [1.5191, 4.2811, -0.201963], [4.2811, 4.0049, 0.201963], [0.27618, 0.0, 2.019487], [2.48582, 2.762, 2.019487], [1.2429, 1.5191, 4.240937], [4.0049, 1.2429, 3.837011], [1.5191, 4.2811, 4.240937], [4.2811, 4.0049, 3.837011], [-0.27618, 0.0, 6.058461], [3.03818, 2.762, 6.058461], [0.0, 0.0, 0.0], [2.762, 2.762, 0.0], [0.0, 0.0, 4.038974], [2.762, 2.762, 4.038974], [2.762, 0.0, 2.019487], [0.0, 2.762, 2.019487], [2.762, 0.0, 6.058461], [0.0, 2.762, 6.058461]]}, "structure_after_relaxing_A": {"symbols": ["O", "O", "O", "O", "O", "O", "O", "O", "O", "O", "O", "O", "Hf", "Hf", "Hf", "Hf", "Ca", "Ca", "Ca", "Ca"], "cell": [[5.524, 0.0, 0.0], [0.0, 5.524, 0.0], [0.0, 0.0, 8.079605]], "positions": [[1.069618, 1.689162, 7.64146], [3.831618, 1.072838, 0.438145], [1.692382, 4.451162, 7.64146], [4.454382, 3.834838, 0.438145], [0.550445, 0.196081, 2.019901], [2.211555, 2.958081, 2.019901], [1.069618, 1.689162, 4.477948], [3.831618, 1.072838, 3.601658], [1.692382, 4.451162, 4.477948], [4.454382, 3.834838, 3.601658], [4.973555, -0.196081, 6.059704], [3.312445, 2.565919, 6.059704], [-0.0, -0.0, -0.0], [2.762, 2.762, -0.0], [0.0, -0.0, 4.039803], [2.762, 2.762, 4.039803], [2.818303, -0.25566, 2.019901], [-0.056303, 2.50634, 2.019901], [2.705697, 0.25566, 6.059704], [0.056303, 3.01766, 6.059704]]}}, {"material": "KTa₀.₇₅Nb₀.₂₅O₃", "is_an_ordered_model_of_an_alloy": true, "strains_along_the_cell_vectors_in_the_plane_percent": [-2.14, -2.14], "principal_strains_in_the_plane_percent": [-2.14, -2.14], "strain_along_the_growth_percent": 0.83, "mean_bonds_A": {"Ta–O": 1.972, "Nb–O": 1.974}, "mean_B_O_B_angles_degrees": {"in the plane": 180.0, "across the plane": 180.0}, "electronic_permittivity_r2scan": 5.04, "share_of_exact_exchange": 0.198, "orbitals_of_the_edges_r2scan": {"valence": {"O 2p": 0.999}, "conduction": {"Ta 5d": 0.446, "Nb 4d": 0.549}}, "gap_eV": {"r²SCAN": 2.383, "HSE06": 3.308, "dielectric-dependent hybrid": 3.605, "that hybrid with spin–orbit coupling": 3.551}, "structure_before_relaxing_A": {"symbols": ["O", "O", "O", "O", "O", "O", "O", "O", "O", "O", "O", "O", "Ta", "Ta", "Ta", "Nb", "K", "K", "K", "K"], "cell": [[5.524, 0.0, 0.0], [0.0, 5.524, 0.0], [0.0, 0.0, 8.087463]], "positions": [[1.2429, 1.5191, -0.202193], [4.0049, 1.2429, 0.202193], [1.5191, 4.2811, -0.202193], [4.2811, 4.0049, 0.202193], [0.276192, 0.0, 2.021866], [2.485808, 2.762, 2.021866], [1.2429, 1.5191, 4.245924], [4.0049, 1.2429, 3.841539], [1.5191, 4.2811, 4.245924], [4.2811, 4.0049, 3.841539], [-0.276192, 0.0, 6.065597], [3.038192, 2.762, 6.065597], [0.0, 0.0, 0.0], [2.762, 2.762, 0.0], [0.0, 0.0, 4.043731], [2.762, 2.762, 4.043731], [2.762, 0.0, 2.021866], [0.0, 2.762, 2.021866], [2.762, 0.0, 6.065597], [0.0, 2.762, 6.065597]]}, "structure_after_relaxing_A": {"symbols": ["O", "O", "O", "O", "O", "O", "O", "O", "O", "O", "O", "O", "Ta", "Ta", "Ta", "Nb", "K", "K", "K", "K"], "cell": [[5.524, 0.0, 0.0], [0.0, 5.524, 0.0], [-4.2e-05, 4.8e-05, 8.049216]], "positions": [[1.380094, 1.380867, 8.049212], [4.143179, 1.380135, 1e-05], [1.380778, 4.143913, 8.049207], [4.143863, 4.143181, 5e-06], [3.1e-05, 4e-05, 2.013928], [2.762002, 2.762032, 2.008677], [1.380877, 1.381734, 4.024612], [4.142267, 1.380922, 4.024595], [1.381691, 4.143126, 4.024621], [4.143081, 4.142313, 4.024604], [5.523926, 7e-06, 6.035288], [2.761956, 2.762016, 6.04054], [0.0, -0.0, -0.0], [2.762, 2.762, -0.0], [-2.1e-05, 2.4e-05, 4.024608], [2.761979, 2.762024, 4.024608], [2.762012, 1.3e-05, 2.014797], [9e-06, 2.762027, 2.014794], [2.761946, 3.5e-05, 6.03442], [-5.1e-05, 2.762021, 6.034422]]}}], "superlattice": {"thicknesses_A": {"CaHfO₃": 22.2, "KTa₀.₇₅Nb₀.₂₅O₃": 26.2}, "atoms_held": [1, 3, 6, 8, 11, 14, 17, 20, 23, 26, 29, 31, 34, 36, 39, 42, 45, 48, 51, 53, 56, 59, 63, 66, 70, 73, 76, 79, 82, 85, 89, 92, 95, 98, 102, 105, 108, 111, 115, 118], "structure_before_relaxing_A": {"symbols": ["O", "O", "O", "O", "O", "O", "O", "O", "O", "O", "O", "O", "O", "O", "O", "O", "O", "O", "O", "O", "O", "O", "O", "O", "O", "O", "O", "O", "O", "O", "O", "O", "O", "Hf", "Hf", "Hf", "Hf", "Hf", "Hf", "Hf", "Hf", "Hf", "Hf", "Hf", "Ca", "Ca", "Ca", "Ca", "Ca", "Ca", "Ca", "Ca", "Ca", "Ca", "Ca", "O", "O", "O", "O", "O", "O", "O", "O", "O", "O", "O", "O", "O", "O", "O", "O", "O", "O", "O", "O", "O", "O", "O", "O", "O", "O", "O", "O", "O", "O", "O", "O", "O", "O", "O", "O", "O", "O", "O", "Ta", "Ta", "Ta", "Ta", "Ta", "Ta", "Ta", "Ta", "Ta", "Ta", "Nb", "Nb", "Nb", "K", "K", "K", "K", "K", "K", "K", "K", "K", "K", "K", "K", "K"], "cell": [[5.524, 0.0, 0.0], [0.0, 5.524, 0.0], [-0.000136, 0.000156, 48.378866]], "positions": [[1.069482, 1.689318, 47.940721], [1.069618, 1.689162, 7.64146], [1.069618, 1.689162, 15.721065], [3.831618, 1.072838, 8.51775], [3.831618, 1.072838, 16.597355], [1.692245, 4.451318, 47.940721], [1.692382, 4.451162, 7.64146], [1.692382, 4.451162, 15.721065], [4.454382, 3.834838, 8.51775], [4.454382, 3.834838, 16.597355], [0.550445, 0.196081, 2.019901], [0.550445, 0.196081, 10.099506], [0.550445, 0.196081, 18.179111], [2.211555, 2.958081, 2.019901], [2.211555, 2.958081, 10.099506], [2.211555, 2.958081, 18.179111], [1.069618, 1.689162, 4.477948], [1.069618, 1.689162, 12.557553], [1.069618, 1.689162, 20.637158], [3.831618, 1.072838, 3.601658], [3.831618, 1.072838, 11.681263], [3.831618, 1.072838, 19.760868], [1.692382, 4.451162, 4.477948], [1.692382, 4.451162, 12.557553], [1.692382, 4.451162, 20.637158], [4.454382, 3.834838, 3.601658], [4.454382, 3.834838, 11.681263], [4.454382, 3.834838, 19.760868], [4.973555, 5.327919, 6.059704], [4.973555, 5.327919, 14.139309], [3.312445, 2.565919, 6.059704], [3.312445, 2.565919, 14.139309], [3.312445, 2.565919, 22.218914], [0.0, 0.0, -0.0], [0.0, 5.524, 8.079605], [0.0, 5.524, 16.15921], [2.762, 2.762, 8.079605], [2.762, 2.762, 16.15921], [0.0, 5.524, 4.039803], [0.0, 5.524, 12.119408], [0.0, 5.524, 20.199013], [2.762, 2.762, 4.039803], [2.762, 2.762, 12.119408], [2.762, 2.762, 20.199013], [2.818303, 5.26834, 2.019901], [2.818303, 5.26834, 10.099506], [2.818303, 5.26834, 18.179111], [5.467697, 2.50634, 2.019901], [5.467697, 2.50634, 10.099506], [5.467697, 2.50634, 18.179111], [2.705697, 0.25566, 6.059704], [2.705697, 0.25566, 14.139309], [0.056303, 3.01766, 6.059704], [0.056303, 3.01766, 14.139309], [0.056303, 3.01766, 22.218914], [1.380126, 1.380831, 24.231214], [1.380084, 1.380879, 32.28043], [1.380042, 1.380927, 40.329646], [4.143169, 1.380147, 24.231228], [4.143127, 1.380195, 32.280444], [4.143085, 1.380243, 40.32966], [4.143179, 1.380135, 1e-05], [1.38081, 4.143877, 24.231209], [1.380768, 4.143925, 32.280425], [1.380726, 4.143973, 40.329641], [4.143853, 4.143193, 24.231223], [4.143811, 4.143241, 32.280439], [4.143769, 4.143289, 40.329655], [4.143863, 4.143181, 5e-06], [2.1e-05, 5.524052, 26.245146], [-2.1e-05, 5.5241, 34.294362], [-6.3e-05, 0.000148, 42.343578], [2.761992, 2.762044, 26.239895], [2.76195, 2.762092, 34.289111], [2.761908, 2.76214, 42.338327], [1.380867, 1.381746, 28.25583], [1.380825, 1.381794, 36.305046], [1.380783, 1.381842, 44.354262], [4.142257, 1.380934, 28.255813], [4.142215, 1.380982, 36.305029], [4.142173, 1.38103, 44.354245], [1.381681, 4.143138, 28.255839], [1.381639, 4.143186, 36.305055], [1.381597, 4.143234, 44.354271], [4.143071, 4.142325, 28.255822], [4.143029, 4.142373, 36.305038], [4.142987, 4.142421, 44.354254], [-4.2e-05, 5.523971, 22.21729], [-8.4e-05, 5.524019, 30.266506], [5.523874, 5.524067, 38.315722], [5.523832, 5.524115, 46.364938], [2.761946, 2.762028, 30.271758], [2.761904, 2.762076, 38.320974], [2.761862, 2.762124, 46.37019], [-1e-05, 5.524012, 24.231218], [-5.2e-05, 5.52406, 32.280434], [-9.4e-05, 5.524108, 40.32965], [2.76199, 2.762012, 24.231218], [2.761948, 2.76206, 32.280434], [2.761906, 2.762108, 40.32965], [2.762, 2.762, -0.0], [-3.1e-05, 5.524036, 28.255826], [-7.3e-05, 5.524084, 36.305042], [-0.000115, 5.524132, 44.354258], [2.761969, 2.762036, 28.255826], [2.761927, 2.762084, 36.305042], [2.761885, 2.762132, 44.354258], [2.762002, 5.524025, 26.246015], [2.76196, 5.524073, 34.295231], [2.761918, 5.524121, 42.344447], [-1e-06, 2.762039, 26.246012], [-4.3e-05, 2.762087, 34.295228], [-8.5e-05, 2.762135, 42.344444], [2.761978, 5.523999, 22.216422], [2.761936, 5.524047, 30.265638], [2.761894, 5.524095, 38.314854], [2.761852, 5.524143, 46.36407], [-6.1e-05, 2.762033, 30.26564], [-0.000103, 2.762081, 38.314856], [5.523855, 2.762129, 46.364072]]}, "structure_after_relaxing_A": {"symbols": ["O", "O", "O", "O", "O", "O", "O", "O", "O", "O", "O", "O", "O", "O", "O", "O", "O", "O", "O", "O", "O", "O", "O", "O", "O", "O", "O", "O", "O", "O", "O", "O", "O", "Hf", "Hf", "Hf", "Hf", "Hf", "Hf", "Hf", "Hf", "Hf", "Hf", "Hf", "Ca", "Ca", "Ca", "Ca", "Ca", "Ca", "Ca", "Ca", "Ca", "Ca", "Ca", "O", "O", "O", "O", "O", "O", "O", "O", "O", "O", "O", "O", "O", "O", "O", "O", "O", "O", "O", "O", "O", "O", "O", "O", "O", "O", "O", "O", "O", "O", "O", "O", "O", "O", "O", "O", "O", "O", "O", "Ta", "Ta", "Ta", "Ta", "Ta", "Ta", "Ta", "Ta", "Ta", "Ta", "Nb", "Nb", "Nb", "K", "K", "K", "K", "K", "K", "K", "K", "K", "K", "K", "K", "K"], "cell": [[5.524, 0.0, 0.0], [0.0, 5.524, 0.0], [-0.000136, 0.000156, 48.378866]], "positions": [[1.114564, 1.718014, 48.315487], [1.069618, 1.689162, 7.64146], [1.065532, 1.68321, 15.696925], [3.831618, 1.072838, 8.51775], [3.792479, 1.049065, 16.550629], [1.71205, 4.429835, 48.318964], [1.692382, 4.451162, 7.64146], [1.67361, 4.446186, 15.728103], [4.454382, 3.834838, 8.51775], [4.445578, 3.83526, 16.628714], [0.456675, 0.16426, 2.052712], [0.550445, 0.196081, 10.099506], [0.499172, 0.240503, 18.157515], [2.316197, 2.905692, 2.019493], [2.211555, 2.958081, 10.099506], [2.234638, 2.894469, 18.156868], [1.069418, 1.677084, 4.469237], [1.069618, 1.689162, 12.557553], [0.948918, 1.800931, 20.594023], [3.783094, 1.018355, 3.643989], [3.831618, 1.072838, 11.681263], [3.849592, 1.1155, 19.741056], [1.687961, 4.435546, 4.458544], [1.692382, 4.451162, 12.557553], [1.725399, 4.505078, 20.267566], [4.493593, 3.782179, 3.643093], [4.454382, 3.834838, 11.681263], [4.450179, 3.836465, 19.990963], [4.964951, 5.319238, 6.072691], [4.973555, 5.327919, 14.139309], [3.316448, 2.558691, 6.066014], [3.312445, 2.565919, 14.139309], [3.039084, 2.78027, 22.296873], [0.015594, -0.019338, 0.028844], [0.0, 5.524, 8.079605], [-0.023305, 5.538433, 16.145292], [2.762, 2.762, 8.079605], [2.757185, 2.760146, 16.144804], [-0.025716, 5.519497, 4.064915], [0.0, 5.524, 12.119408], [0.033016, 5.542392, 20.155182], [2.782236, 2.75459, 4.06162], [2.762, 2.762, 12.119408], [2.689213, 2.739924, 20.163849], [2.76311, 5.296492, 1.993938], [2.818303, 5.26834, 10.099506], [2.768301, 5.279216, 18.17939], [5.503588, 2.533477, 1.99465], [5.467697, 2.50634, 10.099506], [5.440303, 2.549935, 18.250286], [2.697545, 0.250248, 6.050456], [2.705697, 0.25566, 14.139309], [0.060962, 3.01358, 6.054216], [0.056303, 3.01766, 14.139309], [-0.104202, 2.949098, 22.221353], [1.523199, 1.259898, 24.185141], [1.380084, 1.380879, 32.28043], [1.382657, 1.388662, 40.318322], [4.33067, 1.534663, 24.249043], [4.143127, 1.380195, 32.280444], [4.142521, 1.388005, 40.331238], [3.875602, 1.205076, 0.380235], [1.240289, 3.966736, 24.124471], [1.380768, 4.143925, 32.280425], [1.383707, 4.148305, 40.317845], [4.043582, 4.261422, 24.364278], [4.143811, 4.143241, 32.280439], [4.142965, 4.147505, 40.330726], [4.340001, 3.896024, 0.390608], [0.065882, 5.522512, 26.26644], [-2.1e-05, 5.5241, 34.294362], [0.021802, 0.010147, 42.325542], [2.74363, 2.74567, 26.255596], [2.76195, 2.762092, 34.289111], [2.743615, 2.773945, 42.337061], [1.387293, 1.389838, 28.291646], [1.380825, 1.381794, 36.305046], [1.393428, 1.398572, 44.371682], [4.150809, 1.376092, 28.25486], [4.142215, 1.380982, 36.305029], [4.153837, 1.413114, 44.300106], [1.402545, 4.149505, 28.279823], [1.381639, 4.143186, 36.305055], [1.385473, 4.154566, 44.373002], [4.160438, 4.138841, 28.255638], [4.143029, 4.142373, 36.305038], [4.134981, 4.166262, 44.30157], [-0.124436, 5.385403, 22.306257], [0.000903, 5.521878, 30.273889], [5.523874, 5.524067, 38.315722], [5.436256, 5.533337, 46.316128], [2.776368, 2.762787, 30.277479], [2.761904, 2.762076, 38.320974], [2.871823, 2.765636, 46.405092], [0.005213, 5.552372, 24.242198], [-5.2e-05, 5.52406, 32.280434], [0.002108, 5.529911, 40.341082], [2.778417, 2.787746, 24.24169], [2.761948, 2.76206, 32.280434], [2.761442, 2.767995, 40.31115], [2.712602, 2.756912, 0.003706], [0.015546, 5.526279, 28.268756], [-7.3e-05, 5.524084, 36.305042], [-0.001595, 5.545431, 44.369341], [2.77217, 2.763818, 28.269719], [2.761927, 2.762084, 36.305042], [2.772294, 2.783425, 44.316867], [2.778311, 5.53849, 26.294516], [2.76196, 5.524073, 34.295231], [2.763792, 5.537156, 42.33224], [0.013145, 2.774823, 26.288539], [-4.3e-05, 2.762087, 34.295228], [0.003041, 2.774929, 42.331883], [2.774443, 5.57847, 22.231921], [2.769409, 5.52445, 30.2756], [2.761894, 5.524095, 38.314854], [2.761292, 5.568563, 46.307147], [0.00618, 2.762595, 30.275249], [-0.000103, 2.762081, 38.314856], [5.526793, 2.80461, 46.30511]]}}, "run_times": ["r²SCAN relaxation of a strained layer in the DFT code, 4 runs (20 atoms): 33 to 62 s each on 16 vCPUs (AMD EPYC, Intel Xeon).", "r²SCAN bands and permittivity of a strained layer in the DFT code (20 atoms): 65 s on 16 vCPUs (AMD EPYC).", "r²SCAN, HSE06, dielectric-dependent hybrid and spin–orbit levels of a strained layer in the DFT code, 2 runs (20 atoms): 100 to 189 s each on 16 vCPUs (AMD EPYC).", "r²SCAN bands and permittivity of a strained layer in the DFT code (20 atoms): 304 s on 16 vCPUs (AMD EPYC).", "r²SCAN relaxation of the superlattice (120 atoms): 334 s on 16 vCPUs (Intel Xeon)."]}